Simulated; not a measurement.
{"formula": "LiAgRhF5", "space_group": "C2/c", "property": "refractive index and optical absorption", "method": {"name": "r²SCAN by independent particles, moved to HSE06's gap, without excitons, local fields, phonons or spin–orbit coupling", "program": "dft"}, "notes": ["If this gap lies between the filled and the empty d levels of Rh, excitations within that shell can absorb light far below it.", "The onsets share the error of HSE06's gap. In our tests on 13 compounds of Ru, Rh or Os without moments, to which it gave under 2.3 eV, HSE06's gap was always wider than the measured one, by 0.35 eV on average.", "Coordinates of k are in the reciprocal axes of the conventional cell.", "The remaining notes are on the crystal's structure and ground state.", "r²SCAN puts Cu's and Ag's filled d levels too high, so such a compound's gap is typically 1 to 2 eV too narrow, and can close."], "caution": "Some of these results are doubtful; see the notes after them.", "values": {"refractive_index_at_long_wavelengths": 1.69, "electronic_permittivity": 2.85, "refractive_index_at_589_nm": 1.72, "refractive_index_at_589_nm_by_polarisation": {"perpendicular to the bc plane": 1.69, "along b": 1.7, "along c": 1.78}, "birefringence_at_long_wavelengths": 0.059, "birefringence_at_589_nm": 0.087, "abbe_number": 24, "onset_of_direct_absorption_at_1_per_μm_eV": 3.74, "onset_above_band_gap_eV": 0.22, "onset_of_direct_absorption_at_10_per_μm_eV": 4.02, "direct_absorption_at_589_nm_per_μm": 0, "efficiency_of_an_ideal_solar_cell_0.5_μm_thick_by_direct_absorption_percent": 0.4}, "structure": {"cell": {"a": 6.61, "b": 9.335, "c": 7.224, "beta": 111.4}, "sites": [["Li", "4e", 0, 0.3125, 0.25], ["Ag", "4e", 0, 0.65, 0.25], ["Rh", "4a", 0, 0, 0], ["F", "4e", 0, 0.9125, 0.25], ["F", "8f", 0.1146, 0.1894, 0.1139], ["F", "8f", 0.1954, 0.4367, 0.4327]], "relaxed_in": "r²SCAN", "starting_structure": "a calculated one from the Alexandria database"}, "ground_state": {"method": "r²SCAN", "program": "dft", "energy_above_hull_meV_per_atom": 10, "magnetic_order": "none"}, "notes_on_the_results": {"notes": ["The shift to HSE06's gap, of 1.82 eV, is probably set by d or f levels. It would then be false for the other transitions, and this spectrum far from the real one.", "Every transition is moved up by 1.82 eV, which makes the least direct gap 3.59 eV, as in HSE06. The band gap in HSE06 is 3.53 eV, and without phonons nothing is absorbed between the two.", "The transition across r²SCAN's least direct gap, at a point near k = (0.24, 1, 0), is forbidden or nearly so: its Kane energy 2|p|²/m is under 0.01 eV. No transition at that point up to 3.0 eV higher has a mean Kane energy of 1 eV.", "Some polarisation reaches 1 per μm at 3.74 eV, and at 3.98 eV all of them do, a spread of 0.25 eV. The first polarisation lies at 6° from c and the last perpendicular to the bc plane, 83° apart.", "Up to 11 eV, the mean ε₂, smoothed by 0.1 eV, has peaks of 1.4 at 4.2 eV, 3.5 at 8.3 eV and 5.4 at 9.1 eV.", "The shift exceeds the gap that it corrects, so the strength of the absorption near the edge is uncertain."], "on_the_method": {"known_error": "In our test on pyrite, in which so large a shift was set by d levels, this method put the edge of absorption over 1 eV too high."}}, "run_times": {"this_property": ["HSE06 single point with band energies (16 atoms, 48 k-points, bands at 6 k-points): 32 s on 16 vCPUs (Intel Xeon).", "r²SCAN single point with independent-particle optics (16 atoms, 84 k-points, 130 bands, k·p interpolation between the k-points): 1.9 min on 4 vCPUs (Intel Xeon).", "r²SCAN single point with independent-particle optics (16 atoms, 84 k-points, 1 k-point for the optics, 33 empty bands): 36 s on 4 vCPUs (Intel Xeon).", "Together these used 19 vCPU-minutes."]}}